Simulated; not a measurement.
{"formula": "Pd4Cu7Ag", "space_group": "P-1", "property": "orbital make-up of the electronic states", "method": {"name": "r²SCAN, with Löwdin's projections of the states", "program": "our DFT code", "known_error": "In our tests on 61 crystals, our DFT code and VASP agreed within 0.05 eV on a centre and 1 point on a share nine times in ten, but another choice of orbitals often changes a share by 10 to 60% of itself, and typically moves a centre by 0.1 eV, or by 0.3 for an early metal's d and 0.7 for a metal's p."}, "notes": ["Our DFT code projects the states on free atoms' orbitals, made orthogonal by Löwdin's method, and our own script averages over energy, so counts and shares are approximate.", "A shell's centre is the mean energy of the middle 80% of its filled states, over all its element's atoms, and its marks are the means around their 10% and 90% points. Its count includes its share of the bonds, so a formally empty shell has one too.", "Energies are from the Fermi level, and states are counted down to −12 eV. A shell may have gaps between its marks, so its centre is a mean and needn't be a level. Weight in a distant band can pull a mark far out, and the centre too.", "Densities of states are of both spins, and are converged to about 5%, except beside narrow peaks and in dips. Those at the Fermi level are averaged over about 0.1 eV, so beside a steep edge they take in its tail."], "caution": "Some of these results are doubtful; see the notes after them.", "structure": {"cell": {"a": 5.248, "b": 5.761, "c": 5.985, "alpha": 73.65, "beta": 78.3, "gamma": 66.23}, "sites": [["Pd", "2i", 0.0872, 0.1819, 0.3318], ["Pd", "2i", 0.329, 0.6498, 0.3283], ["Cu", "1a", 0, 0, 0], ["Cu", "2i", 0.1727, 0.3265, 0.6748], ["Cu", "2i", 0.2447, 0.5133, 0.9905], ["Cu", "2i", 0.4053, 0.8404, 0.6596], ["Ag", "1d", 0.5, 0, 0]], "relaxed_in": "r²SCAN", "starting_structure": "a calculated one from the Alexandria database"}, "values": {"filled_shells": {"Pd 4d": {"electrons_per_atom": 9.5, "centre_eV": -2.73, "lower_mark_eV": -4.8, "upper_mark_eV": -0.9}, "Cu 3d": {"electrons_per_atom": 9.8, "centre_eV": -2.45, "lower_mark_eV": -4.0, "upper_mark_eV": -1.2}, "Ag 4d": {"electrons_per_atom": 9.8, "centre_eV": -5.06, "lower_mark_eV": -5.9, "upper_mark_eV": -2.5}}, "states_at_the_fermi_level_per_eV_per_atom": 0.31, "mean_states_per_eV_per_atom_in_ranges_from_the_fermi_level": {"−1.5 to 0 eV": 1.36, "−0.3 to 0 eV": 0.32, "0 to 0.3 eV": 0.3, "0 to 1.5 eV": 0.28}, "shares_at_the_fermi_level_percent": {"Pd 4d": 30, "Cu 3d": 21, "Ag 4d": 2, "the rest": 48}, "states_at_the_fermi_level_per_eV_per_atom_of_its_element": {"Pd 4d": 0.27, "Cu 3d": 0.11, "Ag 4d": 0.059}}, "ground_state": {"method": "r²SCAN", "program": "our DFT code", "energy_above_hull_meV_per_atom": 44, "magnetic_order": "none"}, "notes_on_the_results": {"notes": ["Within 1.5 eV of the Fermi level the density of states, per eV and atom and averaged over about 0.1 eV, is highest (2.59) at the lower end of that range. Within 1.5 eV of the Fermi level it is lowest (0.25) at +0.95 eV.", "The rest of the states lies in shells that aren't named, such as most elements' outer s, or in no orbital, as between the atoms. At the Fermi level it is so large that the named shells are a poor description. Most metals' empty p shells aren't projected on, so their neighbours' counts and shares take in part of that weight."]}, "run_times": {"this_property": ["Our DFT code, r²SCAN single point with density of states (12 atoms, 336 k-points, 2,184-point k-mesh for the density of states): 3.1 min on 16 vCPUs (Intel Xeon)."]}}